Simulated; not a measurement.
{"material": "amorphous Al₅₉Si₄₁ oxide", "family": "silicate glasses and oxynitrides", "design": {"base": "Al", "second": "Si", "second_percent": 41, "third": null, "third_percent": 0, "fourth": null, "fourth_percent": 0, "nitrogen": 0}, "nominal_atomic_percent": {"Al": 21.81, "O": 63.03, "Si": 15.16}, "method": "One cell of this glass, which learned potentials quenched from the melt and DFT then relaxed. One cell's values scatter about the glass's. Springs kept the hot anions from pairing. So fast a quench leaves more disorder than a real glass has, and the composition may really crystallise or unmix. VASP then calculated the cells in r²SCAN+rVV10 at one k-point, without spin. A cell counts as relaxed if no force is over 0.15 eV/Å. A learned potential proposes how the ions follow a strain or a field, and directions in which it slides are pinned. That can leave one cell's modulus a fifth too high. The moduli are Voigt's averages, an upper bound. Neighbours are counted within 1.32 times the cation's usual distance to its three nearest anions, and their means are over the cations. The mean bond length averages each kind of bond's median. The formation energy is from the elements' crystals and molecules, whose runs had their own cutoff and k-meshes, with no correction. The electrons' responses are plain r²SCAN's. The spectrum is of independent electrons on a finer mesh, with the empty bands raised by HSE06's shift. Tauc's line is fitted where α is 30,000 to 200,000 per cm, and no gap is given where it ends well below the cells' lowest transitions. The index is at 633 nm, from ε∞ in a finite field, with that spectrum's dispersion.", "check_against_measurements": {"summary": "Against measurements on dense films and bulk glasses of oxides and oxynitrides, this method's mean error, and its root-mean-square error in a change, were: density 1% low and 5% (45 cases); Young's modulus 18% low and 21% (29 cases); index 1% high and 3% (34 cases); dielectric constant κ 3% low and 37% (76 cases); Tauc gap 13% low and 23% (31 cases, and 1 with no value). Over amorphous materials of all sorts, they were 1% high and 2% for 50 bond lengths, and 1% high and 13% for 53 coordination numbers. No formation energy or thermal conductivity was compared.", "properties": {"density": {"bar": "met", "least_change_taken_as_resolved": "12%"}, "Young's modulus": {"bar": "missed, with an error in a change of 21% (23% among films), against a bar of 11% and 64% for predicting no change", "least_change_taken_as_resolved": "26%"}, "refractive index": {"bar": "missed, with an error in a change of 4.1% among films, against a bar of 3.5% and 19% for predicting no change", "least_change_taken_as_resolved": "7%"}, "dielectric constant κ": {"bar": "missed, with an error in a change of 37% (45% among films), against a bar of 15% and 90% for predicting no change", "least_change_taken_as_resolved": "45%"}, "Tauc gap": {"bar": "missed, with an error in a change of 23%, against a bar of 9% and 39% for predicting no change", "least_change_taken_as_resolved": "26%"}, "mean bond length": {"bar": "missed, with an error in a change of 2.7% among films, against a bar of 2% and 22% for predicting no change", "least_change_taken_as_resolved": "4%"}, "mean coordination number": {"bar": "missed, with an error in a change of 13% (15% among films), against a bar of 10% and 69% for predicting no change", "least_change_taken_as_resolved": "17%"}}}, "atoms_in_the_cell": {"Al": 22, "O": 63, "Si": 15}, "density_g_per_cm3": 2.833, "youngs_modulus_gpa": 122.025, "mean_coordination": 4.351, "mean_bond_length_angstrom": 1.746, "formation_energy_ev_per_atom": -3.075, "bulk_modulus_gpa": 78.291, "shear_modulus_gpa": 49.194, "failures": [], "structure_from_the_learned_potential": {"cubic_cell_side_angstrom": 10.603, "positions_angstrom": {"Al": [[2.833, 8.942, 9.063], [7.992, 6.022, 2.904], [10.098, 9.935, 4.244], [7.973, 2.647, 7.454], [2.327, 0.723, 5.086], [0.724, 2.077, 3.195], [9.214, 1.389, 10.01], [4.925, 3.696, 1.074], [3.365, 9.316, 2.705], [7.57, 7.577, 10.593], [9.772, 4.36, 3.644], [3.076, 1.699, 2.059], [8.95, 10.275, 7.487], [5.456, 0.654, 1.424], [6.525, 2.608, 9.735], [6.585, 8.422, 2.741], [2.155, 7.409, 0.505], [1.241, 0.526, 8.279], [5.438, 0.932, 6.911], [7.121, 0.567, 3.914], [8.128, 2.971, 1.804], [9.472, 1.88, 5.206]], "O": [[1.808, 0.816, 6.736], [3.57, 6.407, 6.309], [4.741, 5.338, 1.616], [2.39, 3.251, 8.863], [0.194, 4.286, 8.016], [6.195, 0.114, 5.457], [2.478, 1.958, 3.712], [3.82, 0.037, 1.641], [0.248, 1.799, 9.199], [5.598, 10.251, 8.126], [6.568, 8.999, 10.34], [7.844, 4.667, 4.242], [2.885, 9.874, 4.239], [9.638, 6.263, 3.808], [4.131, 1.744, 5.986], [5.415, 3.78, 4.908], [0.571, 3.989, 0.044], [6.312, 2.128, 7.883], [2.835, 3.356, 1.226], [4.429, 3.965, 7.358], [8.292, 4.354, 7.271], [7.843, 9.133, 6.846], [9.27, 1.33, 6.975], [3.777, 5.49, 9.429], [3.572, 6.17, 3.746], [6.303, 6.539, 3.376], [1.926, 8.854, 1.58], [7.028, 2.299, 3.275], [6.122, 0.91, 10.398], [0.459, 0.846, 4.585], [9.12, 7.828, 9.761], [8.252, 2.651, 9.255], [3.723, 7.825, 10.237], [1.248, 7.964, 9.661], [7.807, 7.518, 1.752], [4.694, 8.077, 2.428], [7.362, 8.745, 4.274], [6.452, 10.283, 2.501], [1.864, 5.926, 1.241], [4.805, 2.185, 1.978], [10.255, 9.581, 2.591], [9.597, 2.544, 3.466], [9.916, 6.273, 6.473], [2.851, 4.149, 5.315], [1.256, 0.973, 1.765], [8.2, 0.045, 9.098], [0.81, 3.942, 2.726], [5.239, 7.237, 8.136], [10.491, 9.964, 0.083], [8.779, 4.631, 2.042], [1.324, 6.354, 4.89], [2.351, 10.509, 9.442], [10.36, 8.532, 5.192], [8.698, 0.323, 4.562], [7.667, 2.467, 5.627], [10.164, 3.783, 5.472], [4.823, 3.26, 9.872], [8.916, 1.618, 1.058], [10.496, 9.69, 8.191], [5.374, 8.28, 5.832], [6.271, 6.412, 10.293], [3.196, 8.695, 7.424], [6.714, 3.385, 0.761]], "Si": [[3.815, 3.988, 8.829], [4.165, 3.375, 5.871], [9.768, 4.697, 6.812], [6.936, 3.403, 4.536], [1.539, 4.355, 1.319], [0.685, 10.051, 1.506], [4.319, 7.696, 6.893], [0.806, 3.38, 9.177], [4.812, 6.402, 2.783], [4.867, 6.706, 9.601], [10.393, 8.752, 9.567], [6.587, 10.27, 9.399], [10.432, 6.947, 5.089], [6.739, 9.123, 5.695], [2.783, 5.759, 5.077]]}}, "structure_relaxed_by_dft": {"cubic_cell_side_angstrom": 10.584, "positions_angstrom": {"Al": [[2.848, 8.94, 9.046], [7.992, 6.02, 2.893], [10.079, 9.929, 4.241], [7.949, 2.639, 7.445], [2.324, 0.733, 5.083], [0.718, 2.076, 3.191], [9.199, 1.376, 9.996], [4.919, 3.689, 1.074], [3.351, 9.299, 2.701], [7.575, 7.544, 10.567], [9.756, 4.357, 3.639], [3.07, 1.7, 2.054], [8.942, 10.255, 7.469], [5.445, 0.653, 1.424], [6.51, 2.597, 9.723], [6.582, 8.406, 2.722], [2.161, 7.403, 0.506], [1.25, 0.54, 8.271], [5.423, 0.914, 6.897], [7.103, 0.569, 3.908], [8.121, 2.961, 1.804], [9.449, 1.887, 5.2]], "O": [[1.804, 0.862, 6.729], [3.558, 6.382, 6.312], [4.719, 5.327, 1.606], [2.382, 3.242, 8.856], [0.189, 4.282, 8.006], [6.185, 0.103, 5.445], [2.474, 1.957, 3.707], [3.81, 0.038, 1.643], [0.242, 1.792, 9.189], [5.578, 10.217, 8.113], [6.565, 8.965, 10.326], [7.825, 4.669, 4.233], [2.872, 9.863, 4.234], [9.622, 6.264, 3.801], [4.126, 1.727, 5.963], [5.389, 3.777, 4.884], [0.557, 3.985, 0.054], [6.294, 2.106, 7.875], [2.832, 3.353, 1.221], [4.419, 3.948, 7.341], [8.265, 4.346, 7.27], [7.837, 9.109, 6.834], [9.247, 1.334, 6.964], [3.762, 5.489, 9.404], [3.574, 6.153, 3.75], [6.299, 6.524, 3.351], [1.917, 8.846, 1.577], [7.015, 2.294, 3.27], [6.107, 0.899, 10.38], [0.453, 0.855, 4.581], [9.119, 7.802, 9.728], [8.234, 2.639, 9.244], [3.731, 7.82, 10.224], [1.269, 7.962, 9.638], [7.813, 7.504, 1.742], [4.681, 8.064, 2.422], [7.363, 8.715, 4.256], [6.441, 10.263, 2.498], [1.855, 5.925, 1.246], [4.798, 2.183, 1.984], [10.228, 9.573, 2.588], [9.572, 2.545, 3.461], [9.891, 6.271, 6.465], [2.823, 4.132, 5.31], [1.253, 0.981, 1.755], [8.19, 0.038, 9.081], [0.81, 3.939, 2.732], [5.243, 7.225, 8.122], [10.47, 9.948, 0.073], [8.768, 4.625, 2.037], [1.319, 6.342, 4.88], [2.369, 10.51, 9.426], [10.35, 8.533, 5.197], [8.677, 0.328, 4.561], [7.639, 2.467, 5.622], [10.134, 3.781, 5.463], [4.819, 3.259, 9.857], [8.909, 1.606, 1.063], [10.495, 9.685, 8.167], [5.368, 8.248, 5.808], [6.271, 6.381, 10.276], [3.192, 8.684, 7.403], [6.703, 3.368, 0.768]], "Si": [[3.806, 3.982, 8.813], [4.145, 3.361, 5.854], [9.739, 4.695, 6.808], [6.915, 3.405, 4.526], [1.536, 4.353, 1.321], [0.678, 10.04, 1.5], [4.315, 7.676, 6.88], [0.798, 3.375, 9.167], [4.801, 6.39, 2.776], [4.867, 6.694, 9.588], [10.388, 8.735, 9.537], [6.577, 10.239, 9.384], [10.414, 6.947, 5.084], [6.734, 9.089, 5.678], [2.774, 5.743, 5.075]]}}, "run_times": ["melt and quench on the learned potential PET-MAD-S 1.6 (with VASP's single points, to correct its pressure), 4 runs (100 atoms): 6,080 to 8,054 s each on 4 vCPUs (AMD EPYC).", "r²SCAN+rVV10 relaxation in VASP, 6 runs (100 to 103 atoms): 155 to 364 s each on 16 vCPUs (AMD EPYC).", "r²SCAN response to a field in VASP, 4 runs (100 to 103 atoms): 439 to 1,642 s each on 16 vCPUs (AMD EPYC, Intel Xeon).", "r²SCAN+rVV10 force constants in VASP, 4 runs (100 to 103 atoms): 349 to 525 s each on 16 vCPUs (AMD EPYC, Intel Xeon).", "r²SCAN+rVV10 elastic constants in VASP, 6 runs (100 to 103 atoms): 542 to 925 s each on 16 vCPUs (AMD EPYC).", "HSE06 levels in VASP, 4 runs (100 to 103 atoms): 79 to 111 s each on 16 vCPUs (AMD EPYC, Intel Xeon).", "r²SCAN optical spectrum in VASP, 4 runs (100 to 103 atoms): 299 to 485 s each on 16 vCPUs (AMD EPYC).", "melt and quench on the learned potential PET-MAD-S 1.6, 2 runs (100 to 103 atoms): 3,908 to 9,399 s each on 4 vCPUs (AMD EPYC, Intel Xeon)."]}